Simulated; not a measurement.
{"formula": "Ga7AlSb8", "space_group": "F-43m", "property": "vacancy", "of": {"defect": "Sb vacancy", "site": ["Sb", "16e", 0.875, 0.875, 0.875], "ends_as": "Ga on Sb's site beside a vacancy of Ga", "charge": 0}, "method": {"name": "r²SCAN+rVV10 supercell, relaxed in a fixed cell", "program": "dft", "known_error": "In 25 pure metals the vacancy's energy was 0.3 eV from the measured one on average and up to 1.1 eV off, and five vacancies other than O's in compounds with a gap were 0.2 to 1.1 eV too low; no alloy or metallic compound was checked, and of magnetic compounds only two oxides, whose O vacancies were 0.3 and 0.9 eV too high."}, "notes": ["It is in a supercell of 64 atoms that repeats every 12.2 Å.", "In the compound the chemical potential of Sb is at most its element's, and wherever it is lower, the vacancy costs less by as much.", "This functional tends to spread holes that may really be localised, with a distortion and a deep level, and no starting structure was made to localise one.", "Only the neutral defect was calculated, though in a crystal with a gap a charged one may cost less.", "An element's sites are numbered in the order in which the structure lists them.", "The values leave out spin–orbit coupling.", "The remaining notes are on the crystal's structure and ground state.", "Without spin–orbit coupling, a narrow gap in r²SCAN+rVV10 of a compound of Sb, Te, Hg or Tl can be too wide as well as too narrow.", "With spin–orbit coupling a gap in r²SCAN+rVV10 is usually too narrow, so it needn't be nearer the real one than the gap without."], "structure": {"cell": {"a": 12.222}, "sites": [["Ga", "4a", 0, 0, 0], ["Ga", "24g", 0.0002, 0.25, 0.25], ["Al", "4b", 0.5, 0.5, 0.5], ["Sb", "16e", 0.3746, 0.3746, 0.3746], ["Sb", "16e", 0.875, 0.875, 0.875]], "relaxed_in": "r²SCAN+rVV10", "starting_structure": "an ordered model of a disordered alloy, made by putting other elements into a structure from the Materials Project or the Crystallography Open Database and relaxing it with the learned potential PET-OMat"}, "values": {"formation_energy_with_its_atom_put_in_its_element_eV": 2.86, "the_same_with_no_atom_moved_eV": 3.77, "element_as": "rhombohedral Sb (space group R-3m)", "change_of_net_moment_muB": null}, "ground_state": {"method": "r²SCAN+rVV10", "program": "dft", "energy_above_hull_meV_per_atom": 1, "magnetic_order": "none"}, "notes_on_the_results": {"notes": ["Of the sites that DFT relaxed, the cheapest is Sb2.", "Relaxing moves the nearest atoms: 4 Ga by 0.11 to 2.34 Å inwards. That counts only the distance from the site, and the whole move is up to 2.95 Å. One Ga atom moves into the empty site and leaves its own, so the defect is an antisite beside a vacancy of Ga. The distances that shorten by 0.4 Å or more, to under 3.6 Å, are 3 Ga–Ga from 4.32 to 2.46 Å.", "It has no moment in this cell, where both spins share an odd number of electrons equally, though a lone vacancy would have at least one unpaired. The crystal's gap in r²SCAN+rVV10 is 0.58 eV, and the vacancy leaves 3.0 holes in the valence band or near it. Its filled levels lie in the valence band or near it, so any electrons that it frees lie that low, which doesn't rule out a deep donor. Electrons or holes crowd the band of so small a cell, and an estimate of that, 0.38 eV, has been taken off the energy. Even so, the vacancy's energy can lie 0.5 eV from a lone one's.", "A learned potential (PET-OMat) gave DFT its first guesses. It also pushed the atoms around this vacancy to look for other minima, and found two low ones. One of those led DFT to the form that counts. Such a search can miss a still lower one. Also relaxed: Sb1, 0.49 eV higher (its largest move is Al's 1.16 Å and its shortest new contact is Al–Ga at 3.01 Å); Sb2 from its first guess, 0.54 eV higher (its largest move is Ga's 0.75 Å)."]}, "run_times": {"this_property": ["The learned potential PET-OMat, relaxations of a supercell with a vacancy (63 atoms, 2 defect positions): 69 s on 16 vCPUs (AMD EPYC).", "r²SCAN+rVV10 relaxation in a fixed cell, 9 runs (2×2×2 k-mesh): from 37 s (64 atoms, 5 steps) to 84 s (63 atoms, 10 steps) on 16 vCPUs (AMD EPYC), summing to 8.4 min.", "r²SCAN+rVV10 single point, 15 runs (63 atoms): from 25 s (2×2×2 k-mesh) to 86 s (2×2×2 k-mesh, spin-polarised) on 16 vCPUs (AMD EPYC), summing to 13 min.", "r²SCAN+rVV10 single point, 2 runs (16 atoms): 10 s (32 k-points) and 24 s (108 k-points) on 4 vCPUs (Intel Xeon 6975P-C).", "Together these used 6.0 vCPU-hours.", "Its runs, timed or not, include those on the perfect crystal, but not any shared ones behind its element's energy."]}}